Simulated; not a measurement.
{"step": "MoF6* + B* → MoF5* + BF*", "covered_by": "B*, 18 in the cell, or 16.2 a nm²", "face": "Mo(321)", "about": "Part of a network of reactions for the thermal atomic layer deposition of Mo on itself. The slab was cut from the crystal at rev-vdW-DF2's lattice (a = 3.149 Å), and is 8.2 Å thick, with its lowest 45% of atoms held. It has narrow (110) terraces, between close-packed steps. In rev-vdW-DF2's tests of this slab with Cl, CO and an adatom, a finer k-mesh than the energies' moved an energy of adsorption by up to 0.02 eV (0.9%), a wider cell (where the site was the same) by 0.010 eV (0.5%), and more held layers by 0.007 eV (0.4%), where the percentages are of those energies' mean size.", "method": "Plane-wave PAW DFT in our DFT code. rev-vdW-DF2 made the structures and vibrations, from starts that learned potentials proposed, and r²SCAN+rVV10, optB88-vdW and RPBE are single points on those structures. optB88-vdW is close kin to rev-vdW-DF2, so their agreement shows little. RPBE has no dispersion, so it binds large fragments too weakly, to the slab and to each other. A star marks what is adsorbed. Energies are electronic, with no zero-point energy unless they say so. PET-MAD ran with D3 dispersion. The slab is Mo66, with its lowest 30 atoms held, in a cell of 1.11 nm² by 27.5 Å, with a dipole correction. Its k-mesh is 2×2 shifted for structures and 3×3 for energies, which are extrapolated from a Gaussian smearing of 0.2 eV. Each energy had a search for lower electronic states. rev-vdW-DF2's also tested for a magnet, and the other methods have spin only where it found one. In a bond or a structure the slab's atoms are marked (s) and the layer's (l), and z is from the slab's highest atom under the layer alone. Atoms count as bonded within 1.22 times the sum of their covalent radii plus 0.1 Å, and hollows of different stacking aren't told apart. Wavenumbers are with the slab held still, so by the reduced mass the stretch of a bond to one of its atoms is too low, by up to about half where that atom is much the lighter. The layer is held still too, so the stretch of a heavy atom's bond to one of its light atoms can be several times too low. The layer serves as the surface. Its atoms stay near their places in the lowest arrangement found in which all touch the slab, and none of the slab's moves by over about 1.8 Å. Each energy is taken against that layer alone. Whatever the equation names is added to the whole layer. Whether such a layer would form, or last at a process's temperature, isn't tested here. Each reactant and product is at its lowest found, in a cell of its own with the whole layer. But MoF6* was sought by landing the free molecule, so a lower form may lie behind a barrier. A path may pass through such a form, and the values still count from the given one.", "the_layer_alone_in_rev-vdW-DF2": {"copies_by_their_bonds": {"B to 3 Mo": 10, "B to 4 Mo": 6, "B to 5 Mo": 2}, "contacts_of_bonding_length_between_copies": {"B–B": 26}, "it_rebuilds_the_face": "It moves atoms of the slab by up to about 1.2 Å."}, "search": "The learned potential PET-MAD began 36 scans and 80 guesses with the bonds half made, and refined the lowest. DFT tried 1 of its lowest paths, and a lower one may exist. Moves between sites are taken to be faster than the step.", "known_errors": ["Against 15 barriers of small molecules on Ru, Rh, Ir and NiAl, derived from measurements (three are those of functionals that match molecular beams, one of them RPBE), the mean absolute error was 0.41 eV (46% of the mean size) in rev-vdW-DF2, 0.50 (55%) in r²SCAN+rVV10, 0.35 (39%) in optB88-vdW and 0.16 (18%) in RPBE. On average rev-vdW-DF2 put the 7 from the gas 0.56 eV (77%) too low, the 5 splittings on the surface 0.29 eV (31%) too low and the 3 recombinations 0.28 eV (22%) too high. In rev-vdW-DF2, 29 differences between them of over 0.2 eV (0.87 on average) were 58% off, and 86% had the right sign. So rev-vdW-DF2 missed our pass mark (0.2 eV and 25%, with differences under 50% off and 85% right in sign). RPBE met it. Trends between faces are barely tested. No measured case had a halogen, a precursor or a large ligand, or was on Mo or a silicide.", "In all 26 whole reactions that were checked against tabulated enthalpies (of metal halides, carbonyls and RuO₄), all four methods put the way from the gaseous precursor to the film too far uphill, by a mean 1.6 to 1.9 eV a molecule (47% to 57% of the mean size). Their spread doesn't show this error, and how it's shared among the steps is unknown.", "That check is of clean faces. Among spectators only two values were checked, water's binding among O on Ru and CO's barrier to burning among O on Rh (with 0.44 of a layer, against the measured 0.5), and the mean absolute error was 0.18 eV (20% of the mean size) in rev-vdW-DF2, 0.33 (37%) in r²SCAN+rVV10, 0.18 (21%) in optB88-vdW and 0.27 (30%) in RPBE. These are too few for a pass.", "A lower arrangement may exist. A fragment that is no step's reactant has seldom had such a start.", "Of 161 random states and tops on covered faces, a search twice as long from another seed found one lower by over 0.1 eV for 29 (18%), by 1.12 eV at most, and only a higher one for 25. It found one for 1 of the 2 that had none.", "In 14 random cases with no spin in the narrower cells, VASP's r²SCAN+rVV10 gave the saddles' heights over their two ends within 0.008 eV of this program's on average (1.0% of their mean size), and 0.04 eV at worst."], "outcome": "The top is a saddle that was converged on DFT's forces, with a negative curvature along its mode. DFT relaxations from its two sides gave the structures before and after it. Those could stop at 0.05 eV/Å, so either may be a shelf and no true minimum.", "top_above_the_reactants_eV": {"covered": {"rev-vdW-DF2": 1.18, "r²SCAN+rVV10": 1.3, "optB88-vdW": 1.23, "RPBE": 1.17, "range": "0.13 eV, 11% of their mean size (0.12 eV without RPBE)"}}, "rates": {"about": "By transition-state theory, at kT/h over the highest in free energy of the top and the two sides, with no tunnelling, diffusion or count of equivalent paths. Where two fragments meet, a constant is per site, and is to be multiplied by both coverages. The adsorbate's atoms vibrate harmonically on a rigid slab, with imaginary modes and those under 50 cm⁻¹ raised to that, which understates the entropy of what is loosely bound. They leave out the layer's own vibrations and the entropy of its arrangements. The products apart have no energy here, so no rise to them is counted.", "°C": [200, 300, 400], "forward": {"rev-vdW-DF2_zero_point_change_to_the_top_eV": -0.06, "rev-vdW-DF2_prefactor_over_the_top_at_300_°C_per_s": "1.5e+13", "log10_rate_constant_per_s": {"rev-vdW-DF2": [1.1, 3.3, 4.8], "r²SCAN+rVV10": [-0.1, 2.2, 3.9], "optB88-vdW": [0.6, 2.9, 4.5], "RPBE": [1.3, 3.5, 5.0], "range": [1.4, 1.3, 1.1], "range_without_RPBE": [1.2, 1.1, 0.9]}}}, "in_rev-vdW-DF2": {"apart": {"MoF6*": "F to 1 B; F to 1 Mo (×2)", "B*": "B to 3 B and 2 Mo"}, "along_the_path": {"before": {"eV_against_the_top_on_the_structures_mesh": -0.65, "parting_Mo1–F6_Å": 2.04, "forming_F6–B8_Å": 2.85, "bonded": "F to 1 Mo (×2); B to 1 B and 4 Mo"}, "top": {"eV_against_the_top_on_the_structures_mesh": 0.0, "parting_Mo1–F6_Å": 2.17, "forming_F6–B8_Å": 1.83, "bonded": "F to 1 Mo (×2); B to 1 B and 4 Mo"}, "after": {"eV_against_the_top_on_the_structures_mesh": -0.89, "parting_Mo1–F6_Å": 3.9, "forming_F6–B8_Å": 1.35, "bonded": "F to 1 Mo (×2); B to 1 B and 4 Mo"}}, "at_the_top": {"bonds_to_the_slab_Å": {"F6–Mo(s)": [2.39], "F7–Mo(s)": [2.15], "B8–B(l)": [1.81], "B8–Mo(s)": [2.17, 2.25, 2.43, 2.5]}, "own_bonds_Å": {"Mo1–F2": 1.85, "Mo1–F3": 1.86, "Mo1–F4": 1.85, "Mo1–F5": 1.86, "Mo1–F6": 2.17, "Mo1–F7": 2.06, "F6–B8": 1.83}, "bader_charge_e": -1.17, "bader_charges_e": {"Mo1": 2.67, "F2": -0.55, "F3": -0.56, "F4": -0.58, "F5": -0.58, "F6": -0.74, "F7": -0.71, "B8": -0.13}, "work_function_eV": {"the_layer_alone": 5.0, "with_it": 5.9}, "moment_of_the_cell_μB": 1.26, "wavenumbers_cm-1": "297i 37 54 61 82 93 104 140 145 173 200 210 233 244 260 276 374 384 459 536 588 641 659 683", "structure_Å": "Mo1 0.00 0.00 3.09; F2 -0.97 0.97 4.33; F3 0.77 -1.07 4.40; F4 -1.29 -1.24 2.59; F5 1.45 1.15 2.93; F6 1.18 -1.09 1.63; F7 -0.84 1.20 1.63; B8 1.70 -2.29 0.35; Mo(s) 1.70 0.09 -0.38; Mo(s) -0.40 2.06 -0.29; Mo(s) 0.44 -2.11 -1.41; Mo(s) 2.45 -4.03 -1.17; Mo(s) 3.71 -1.79 -0.52; B(l) 0.61 -3.72 0.17"}}, "notes": ["The equation's B* is a further atom on the whole layer, which is often bound more weakly than the layer's own, and its coverage isn't the layer's. Handing the same piece to the layer's own atoms is another step, the plain splitting.", "MoF6* is taken as it lands from the gas, with no full bond from its Mo to the slab. A form with one may be much lower, and may be the one in which it lands on another face.", "The clean face's top is no saddle.", "The two faces' tops are bound in unlike ways, so their difference includes a change of path."], "run_times": ["a search for a fragment's layers with the learned potential PET-MAD (92 atoms): 2,033 s on 16 vCPUs (AMD EPYC).", "anneals by molecular dynamics, and relaxations with a learned potential, and not DFT (84 atoms): 122 s on one shared H100.", "relaxations with a learned potential, and not DFT (84 atoms): 2 s on one shared H100.", "rev-vdW-DF2 relaxation of a slab in our DFT code, 5 runs (84 atoms): 94 to 237 s each on 16 vCPUs (AMD EPYC, Intel Xeon).", "rev-vdW-DF2 single point on a slab in our DFT code, with a search for lower electronic states, 4 runs (84 to 92 atoms): 67 to 960 s each on 16 vCPUs (Intel Xeon).", "a search for a fragment's poses with the learned potential PET-MAD (91 atoms): 730 s on 16 vCPUs (AMD EPYC).", "a search for a step's saddles with the learned potential PET-MAD (92 atoms): 2,928 s on 16 vCPUs (AMD EPYC).", "rev-vdW-DF2 search for a saddle and its ends in our DFT code, with the learned potential PET-MAD choosing the steps (92 atoms): 1,604 s on 16 vCPUs (AMD EPYC).", "r²SCAN+rVV10 single point on a slab in our DFT code, with a search for lower electronic states, 2 runs (84 to 92 atoms): 250 to 3,095 s each on 16 vCPUs (AMD EPYC, Intel Xeon).", "optB88-vdW single point on a slab in our DFT code, with a search for lower electronic states, 2 runs (84 to 92 atoms): 102 to 619 s each on 16 vCPUs (AMD EPYC).", "RPBE single point on a slab in our DFT code, with a search for lower electronic states, 2 runs (84 to 92 atoms): 118 to 395 s each on 16 vCPUs (AMD EPYC, Intel Xeon).", "rev-vdW-DF2 force constants of an adsorbate by finite differences in our DFT code, 2 runs (92 atoms): 1,064 to 1,296 s each on 16 vCPUs (AMD EPYC, Intel Xeon)."]}